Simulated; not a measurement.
{"property": "XPS core-level shifts at a defect", "host": "wurtzite ZnO", "formula": "ZnO", "space_group": "P6_3mc", "defect": "Al on a site of Zn next to Na on a site of Zn", "symbol": "Al_Zn–Na_Zn(0)", "charge": 0, "series": ["Core-level shifts of Na in wurtzite ZnO", "Core-level shifts of Al in wurtzite ZnO", "Core-level shifts of the host's atoms around a guest on a site of Zn next to Na on a site of Zn in wurtzite ZnO"], "method": "Every value is calculated by DFT, and not measured, in the plane-wave PAW program VASP 6.6.1. The cell has 140 sites, on a lattice from r²SCAN in our DFT code, with one mean-value k-point, a cutoff of 410 eV, a finer grid for the density than usual and the PAW files Al_GW, Na_pv, O and Zn. The start is the lowest state of this charge in an earlier search of many sites, shapes and spins, in r²SCAN and HSE06. Its relaxation is in the meta-GGA r²SCAN, as a closed shell. That state's bonds, charges and core levels are used to choose at most three atoms, within 5.5 Å of the defect. On that structure, r²SCAN, the screened hybrid HSE06 and the GGA PBEsol give each one's binding energy as the difference of two total energies (ΔSCF), without and with a whole core hole. Its electron leaves the cell, the valence electrons relax, and the atoms and the other core electrons are held. The hole has no spin, and there is no spin–orbit coupling. Such an energy holds a constant of the PAW file, so only its shift is given, from a reference in the same supercell. Our own code aligns each cell with the perfect one by its far atoms' core levels, and takes out the potential of a charged defect's images, as Kumagai and Oba's point charges (Phys. Rev. B 89, 195205) in the crystal's calculated static permittivity. Bader charges are from critic2, with the smooth valence density summed in the whole density's basins, so they can differ from all-electron ones. The warm-ups start from neutral atoms' density, which in a charged cell draws a harmless warning from VASP's mixer (BRMIX).", "definitions": "A positive shift is to a higher binding energy. It's that between two peaks of one sample, with one Fermi level, in the limit of few defects. A defect that moves the Fermi level also moves all the peaks together, which isn't counted. A charged defect's own potential is counted, with no screening by free carriers or by a nearby defect of the other sign. The initial-state part is from the Kohn–Sham core level in the ground state, and the screening part is the rest, which is negative where the electrons screen the hole better than at the reference. The final state is the one that an SCF with a closed shell reached, and there are no satellites, widths or intensities. Few atoms lie beside a dilute defect, so a shift doesn't show that its peak could be seen. A small v is a vacancy.", "lab_check": "This method missed its lab check, whose mark was a mean miss of 25%. On 36 shifts of a host's atom with one or two known bonds changed, r²SCAN's mean miss was 0.63 eV, or 56% of the measured shifts' mean size (59% in HSE06 and 52% in PBEsol). Of the 34 that were measured at 0.3 eV or more, it gave 33 the right sign and 1 almost no shift, but it gave the smaller shift of Si–H in silicon the wrong sign. All are lines of O, C, Si, Ge or As, so no metal's line was checked, and none was measured at a lone defect in a bulk crystal. They are of the same bond at a surface, at an interface or in a film, where its strain, screening and charge differ. Our shift was too large in 13 of the 14 where our defect was charged (mostly O–H), and too small in 15 of the 22 where it was neutral. On 6 shifts between two forms of a guest, mostly in heavily doped or implanted samples, r²SCAN's mean miss was 2.55 eV (89%), with every sign right. Most of that miss is from two shifts in SiO₂ between forms of opposite charge, which it made about 2.5 times too large.", "known_error": "In our tests in r²SCAN, a cell about twice as large moved 35 shifts at 16 charged defects by a mean 0.02 eV (1.5% of their mean size) and at most 0.08, and 12 shifts at 6 neutral ones by a mean 0.04 eV (6%) and at most 0.15, at a deep defect in silicon. A cutoff of 600 eV with harder PAW files for the light elements moved 20 shifts by a mean 0.01 eV (0.7%). Like atoms' core levels in the perfect cells differ by up to 0.04 eV, and mostly by under 0.01, so a shift of under 0.1 eV means little. Searching 61 defects again, with three times the random moves, found a lower state at 7 of their 183 stable charges (4%).", "notes": ["In our tests on a few gas molecules, the frozen core of this PAW file for Al put two Al 2p shifts a mean 0.15 eV (12%) off all-electron ΔSCF's in PySCF."], "lines": [{"line": "Na 1s", "atom": "Na1", "which": "the defect's own Na", "neighbours_in_r²SCAN": "4 O at 2.16 to 2.23 Å", "Bader_charge_in_r²SCAN_e": 0.84, "against": "the line of Na_Zn(-1) in the same crystal", "shift_eV": {"r²SCAN": 0.57, "HSE06": 0.59, "PBEsol": 0.54}, "agreement_between_methods": "The three methods agree on the sign. They span 0.05 eV, or 9% of their mean size.", "parts_in_r²SCAN_eV": {"initial_state": 0.55, "screening": 0.02}, "alignment_and_images_included_in_r²SCAN_eV": 0.4, "reference_sites_in_r²SCAN": [{"neighbours": "4 O at 2.18 to 2.20 Å", "Bader_charge_e": 0.84}]}, {"line": "Al 2p", "atom": "Al2", "which": "the defect's own Al", "neighbours_in_r²SCAN": "4 O at 1.75 to 1.80 Å", "Bader_charge_in_r²SCAN_e": 2.47, "against": "the line of Al_Zn(+1) in the same crystal", "shift_eV": {"r²SCAN": -0.55, "HSE06": -0.57, "PBEsol": -0.53}, "agreement_between_methods": "The three methods agree on the sign. They span 0.04 eV, or 7% of their mean size.", "parts_in_r²SCAN_eV": {"initial_state": -0.57, "screening": 0.02}, "alignment_and_images_included_in_r²SCAN_eV": -0.36, "reference_sites_in_r²SCAN": [{"neighbours": "4 O at 1.79 Å", "Bader_charge_e": 2.48}]}, {"line": "O 1s", "atom": "O3", "which": "the O whose bonds the defect changes most, or one of several such, which is on or near a site of its own, 1.7 Å from the nearest part of the defect", "neighbours_in_r²SCAN": "1 Al at 1.75 Å, 2 Zn at 1.98 to 1.99 Å and 1 Na at 2.23 Å", "Bader_charge_in_r²SCAN_e": -1.47, "against": "the line of O in the perfect crystal", "shift_eV": {"r²SCAN": 0.12, "HSE06": 0.14, "PBEsol": 0.05}, "agreement_between_methods": "The three methods don't settle the sign, as at least one is within 0.1 eV of zero. They span 0.09 eV, or 87% of their mean size.", "parts_in_r²SCAN_eV": {"initial_state": -0.35, "screening": 0.47}, "alignment_and_images_included_in_r²SCAN_eV": 0.04, "reference_sites_in_r²SCAN": [{"neighbours": "4 Zn at 1.97 to 1.98 Å", "Bader_charge_e": -1.27}]}], "structure_in_r²SCAN": {"shape": "One Na lies on a 4-fold site of Zn, with 4 O at 2.16 to 2.23 Å. One Al lies on a 4-fold site of Zn, with 4 O at 1.75 to 1.80 Å. Those two atoms are 3.28 Å apart.", "largest_force_eV_per_Å": 0.03, "triplet_above_the_closed_shell_at_this_structure_and_k_point_eV": 2.07, "nearest_and_most_shifted_atoms": {"columns": "atom, x, y and z (Å from the defect's middle), Bader charge (e), and initial-state shift (eV; Al 2p, Na 1s, O 1s and Zn 2p) from its own site in the perfect crystal, or for one of the defect's own atoms from its reference", "rows": ["Na1 -1.641 -0.001 -0.005 +0.84 +0.55", "Al2 1.641 0.001 0.006 +2.47 -0.57", "O3 0.292 -0.922 -0.613 -1.47 -0.35", "O4 3.136 -0.818 -0.548 -1.44 +0.39", "O5 1.616 1.706 -0.554 -1.44 +0.40", "O6 1.618 0.015 1.802 -1.44 +0.39", "O7 -3.426 -1.023 -0.678 -1.29 -0.91", "O8 -1.631 2.065 -0.669 -1.29 -0.86", "O9 -1.626 0.023 2.189 -1.29 -0.78", "Zn10 3.217 -0.903 -2.593 +1.27 +0.24", "O11 -1.628 0.010 -3.182 -1.27 +0.03", "Zn12 3.230 -0.911 2.608 +1.27 +0.26", "Zn13 -0.001 -0.911 -2.579 +1.27 +0.09", "Zn14 3.211 -2.779 0.011 +1.27 +0.27", "Zn15 -3.278 -0.930 -2.591 +1.27 -0.20", "Zn16 -1.646 1.903 -2.586 +1.27 -0.18", "Zn17 3.228 2.811 0.011 +1.27 +0.27"]}, "references": {"Al_Zn(+1)": "One Al lies on a 4-fold site of Zn, with 4 O at 1.79 Å.", "Na_Zn(-1)": "One Na lies on a 4-fold site of Zn, with 4 O at 2.18 to 2.20 Å."}, "primitive_cell_Å": ["3.2354 0.0000 0.0000", "-1.6177 2.8020 0.0000", "0.0000 0.0000 5.2115"], "supercell_matrix": [[2, 4, -1], [1, -3, -1], [-4, -3, -1]], "nearest_image_Å": 12.4}, "run_times": ["r²SCAN relaxation in VASP, with core levels and a triplet's single point, 3 runs (140 atoms): 674 to 917 s each on 16 vCPUs (AMD EPYC).", "r²SCAN relaxation of the perfect cell in VASP, with core levels (140 atoms): 606 s on 16 vCPUs (AMD EPYC).", "r²SCAN single point in VASP, and its Bader charges in critic2, 4 runs (140 atoms): 354 to 525 s each on 16 vCPUs (AMD EPYC).", "r²SCAN single points without a core hole and with each, in VASP, from a semilocal warm-up, 4 runs (140 atoms): 590 to 1,113 s each on 16 vCPUs (AMD EPYC).", "HSE06 single point without a core hole, in VASP, from a semilocal warm-up, 4 runs (140 atoms): 999 to 1,255 s each on 16 vCPUs (AMD EPYC, Intel Xeon).", "HSE06 single point with a core hole, in VASP, from a semilocal warm-up, 6 runs (140 atoms): 931 to 1,996 s each on 16 vCPUs (AMD EPYC, Intel Xeon).", "PBEsol single points without a core hole and with each, in VASP, from a semilocal warm-up, 4 runs (140 atoms): 407 to 782 s each on 16 vCPUs (AMD EPYC).", "PBEsol single point without a core hole, in VASP, from a semilocal warm-up (140 atoms): 241 s on 16 vCPUs (AMD EPYC)."]}